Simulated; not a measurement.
{"formula": "KCaNdCl6", "space_group": "P-31c", "property": "effective masses", "method": {"name": "r²SCAN+rVV10 without spin–orbit coupling or phonons, as the bare bands' conductivity masses, averaged over each edge's carriers at 300 K", "program": "Our DFT code and BoltzTraP2 26.3.1"}, "notes": ["A carrier's mass is the harmonic mean over directions.", "The distance to the next band is the least at one k-point, among the states within 0.1 eV of the edge.", "Real 4f levels, which are left out, can lie within the gap, and then take the place of a band edge.", "The remaining notes are on the crystal's structure and ground state.", "Nd is calculated as trivalent, with its 4f electrons held in the core, so their moment and levels are left out. Its PAW file is pslibrary's, regenerated with an added f projector that was set by agreement with VASP.", "The gap in r²SCAN+rVV10 is usually too narrow, but the 4f levels that are left out, above all Pr's and Tb's, can really lie inside a wide gap, and make the real one narrower still."], "caution": "Some of these results are doubtful; see the notes after them.", "values": {"electron_mass_mₑ": 4.0, "electron_masses_by_direction_mₑ": {"in the ab plane": 3.1, "along c": 9.0}, "electron_density_of_states_mass_mₑ": 8.1, "effective_density_of_conduction_states_at_300_K_per_cm3": 5.8e+20, "conduction_bottom_at": "M", "distance_to_the_next_conduction_band_eV": 0.0, "hole_mass_mₑ": 4.2, "hole_masses_by_direction_mₑ": {"in the ab plane": 13, "along c": 1.8}, "hole_density_of_states_mass_mₑ": 8.0, "effective_density_of_valence_states_at_300_K_per_cm3": 5.7e+20, "valence_top_at": "Γ", "distance_to_the_next_valence_band_eV": 0.0}, "structure": {"cell": {"a": 7.155, "c": 12.767}, "sites": [["K", "2b", 0, 0, 0], ["Ca", "2c", "1/3", "2/3", 0.25], ["Nd", "2d", "2/3", "1/3", 0.25], ["Cl", "12i", -0.0017, 0.3651, 0.6312]], "relaxed_in": "r²SCAN+rVV10", "starting_structure": "a calculated one from the Alexandria database"}, "ground_state": {"method": "r²SCAN+rVV10", "program": "our DFT code", "energy_above_hull_meV_per_atom": 60, "magnetic_order_without_4f_moments": "none"}, "notes_on_the_results": {"on_the_method": {"known_error": "We have no test on bands as narrow as its electrons' and holes', whose masses depend strongly on the functional, and whose real carriers often hop as small polarons."}}, "run_times": {"this_property": ["Our DFT code, r²SCAN+rVV10 single point with band energies, 5 runs (18 atoms, 32 k-points): from 8 s (bands at 24 k-points) to 57 s (bands at 320 k-points) on 16 vCPUs (Intel Xeon), summing to 2.5 min.", "Our DFT code, r²SCAN+rVV10 single point with band energies (18 atoms, 32 k-points, bands at 1 k-point): 23 s on 4 vCPUs (Intel Xeon).", "BoltzTraP2, band interpolation and Boltzmann transport (18 atoms, 18 bands, 184 irreducible k-points): 6 s on 4 vCPUs (Intel Xeon).", "Together these used 42 vCPU-minutes."]}}